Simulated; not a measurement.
{"formula": "C16H18ClN3O", "space_group": "P-1", "property": "relaxed structure and formation energy", "method": {"name": "r²SCAN+rVV10", "program": "dft", "known_error": "On molecular and organic crystals with hydrogen in our tests, none with a Hubbard U, it put 14 formation energies 0.1 eV per atom below their measured enthalpies, and made volumes 5% too small, on average. Its competing phases and elements may have used any of our builds. Put on one zero, their energies agreed within 0.13 meV per atom in nine of ten, but about one magnetic run in fifty ended in another state."}, "notes": ["The hull is built from a list of measured and predicted phases of these elements, in the same method. Most of those were relaxed by a learned potential and then loosely by DFT, which in a few left the potential's cell as it was.", "The formation energy leaves out zero-point energy, which matters with so much hydrogen, and in our tests those of compounds rich in N–H bonds lay 0.06 to 0.19 eV per atom below their measured enthalpies.", "The cohesive energy is relative to free atoms, and not to free molecules.", "An organic compound can lie far above the hull and still keep, since its bonds change only over high barriers.", "The groups are judged by their atoms' distances, and leave out bonds to metals.", "A label such as C1 counts that element's sites, in the structure's order.", "The formation energy is relative to graphite, H₂ molecules, O₂ molecules, N₂ molecules and Cl₂ molecules.", "Our list of phases has no other structure of this formula, so none was compared.", "In a crystal of molecules, the gap in r²SCAN+rVV10 was typically 35 to 45% narrower than by G₀W₀ in our tests."], "caution": "Some of these results are doubtful; see the notes after them.", "values": {"formation_energy_eV_per_atom": -0.119, "energy_above_hull_meV_per_atom": 198, "cohesive_energy_eV_per_atom": 4.84, "band_gap_eV": 2.57, "gap_is_direct": true, "least_direct_gap_eV": 2.57, "density_g_per_cm3": 1.43, "volume_Å3_per_atom": 9.04, "magnetic_order": "none", "covalent_groups_of_non_metals_per_formula_unit": {"C16H18ClN3O": 1}, "dimensions_of_bonding": 0, "is_polar": false, "nearest_neighbours_Å": {"H–N": 1.02, "C–H": 1.08, "C–O": 1.24, "C–N": 1.29, "C–C": 1.38, "C–Cl": 1.75}, "neighbours": {"C1, C2, C3, C7 and C10": "2 H at 1.09 to 1.10 Å (106 to 107° apart) and 2 C at 1.49 to 1.53 Å (C–C–C 110 to 113°)", "C4, C6 and C12": "1 H at 1.08 to 1.09 Å and 2 C at 1.38 to 1.41 Å (C–C–C 117 to 120°)", "C5": "3 H at 1.09 Å and 1 C at 1.49 Å", "C8, C9 and C13": "1 N at 1.29 to 1.38 Å and 2 C at 1.39 to 1.50 Å", "C11": "1 O at 1.24 Å, 1 N at 1.35 Å and 1 C at 1.46 Å", "C14 and C16": "3 C at 1.39 to 1.49 Å", "C15": "2 C at 1.38 and 1.41 Å (123° apart) and 1 Cl at 1.75 Å", "H1, H2, H3, H4, H5, H7, H8, H9, H10, H11, H12, H13, H14, H15, H17 and H18": "1 C at 1.08 to 1.10 Å", "H6": "1 N at 1.02 Å, facing 1 O at 1.83 Å (N–H···O 154°)", "H16": "1 N at 1.02 Å, facing 1 O at 2.15 Å (N–H···O 151°)", "O": "1 C at 1.24 Å", "N1": "1 H at 1.02 Å and 2 C at 1.36 and 1.38 Å (C–N–C 109°)", "N2": "1 H at 1.02 Å, 1 C at 1.35 Å and 1 N at 1.37 Å (C–N–N 119°)", "N3": "1 C at 1.29 Å and 1 N at 1.37 Å (C–N–N 117°)", "Cl": "1 C at 1.75 Å"}, "lowest_mixture_of_other_formulas": [{"formula": "C", "share_of_atoms": 0.372}, {"formula": "CH4", "space_group": "I-43m", "share_of_atoms": 0.192, "formation_energy_eV_per_atom": -0.258, "structure_is_from": "the Materials Project"}, {"formula": "NH3·H2O", "space_group": "Pbca", "share_of_atoms": 0.179, "formation_energy_eV_per_atom": -0.675}, {"formula": "NH4Cl", "space_group": "P-43m", "share_of_atoms": 0.154, "formation_energy_eV_per_atom": -0.706, "structure_is_from": "the Materials Project"}, {"formula": "NH3", "space_group": "P2_13", "share_of_atoms": 0.103, "formation_energy_eV_per_atom": -0.365, "structure_is_from": "the Materials Project"}], "energy_above_that_mixture_meV_per_atom": 198}, "structure": {"cell": {"a": 5.016, "b": 9.688, "c": 14.911, "alpha": 103.01, "beta": 92.42, "gamma": 90.19}, "sites": [["C", "2i", -0.0468, 0.2695, 0.5006], ["C", "2i", -0.0201, 0.3381, 0.419], ["C", "2i", 0.082, 0.7651, 0.6738], ["C", "2i", 0.1879, 0.1896, 0.7958], ["C", "2i", 0.2038, 0.6331, 0.9281], ["C", "2i", 0.293, 0.2745, 0.7425], ["C", "2i", 0.3263, 0.7924, 0.5006], ["C", "2i", 0.3063, 0.1989, 0.8834], ["C", "2i", 0.3316, 0.85, 0.6743], ["C", "2i", 0.3821, 0.9042, 0.5898], ["C", "2i", 0.3459, 0.1342, 0.1112], ["C", "2i", 0.3671, 0.6254, 0.1377], ["C", "2i", 0.4082, 0.1801, 0.0274], ["C", "2i", 0.4096, 0.7215, 0.9903], ["C", "2i", 0.5116, 0.3652, 0.7766], ["C", "2i", 0.4722, 0.71, 0.0825], ["H", "2i", 0.0166, 0.1205, 0.7716], ["H", "2i", -0.0048, 0.3478, 0.5648], ["H", "2i", 0.0063, 0.6803, 0.9357], ["H", "2i", 0.0921, 0.706, 0.7282], ["H", "2i", 0.0837, 0.161, 0.3094], ["H", "2i", 0.0914, 0.0593, 0.9446], ["H", "2i", 0.1582, 0.5731, 0.5737], ["H", "2i", 0.0999, 0.1849, 0.4976], ["H", "2i", 0.1919, 0.5291, 0.9449], ["H", "2i", 0.2054, 0.2738, 0.6749], ["H", "2i", 0.1807, 0.3826, 0.4189], ["H", "2i", 0.2479, 0.994, 0.5898], ["H", "2i", 0.2515, 0.6151, 0.8558], ["H", "2i", 0.2012, 0.5532, 0.1138], ["H", "2i", 0.3516, 0.8384, 0.4409], ["H", "2i", 0.2659, 0.8329, 0.8387], ["H", "2i", 0.4713, 0.7069, 0.4954], ["H", "2i", 0.5854, 0.9471, 0.5958], ["O", "2i", 0.1206, 0.0869, 0.1205], ["N", "2i", 0.2384, 0.1341, 0.9512], ["N", "2i", 0.4569, 0.8487, 0.8221], ["N", "2i", 0.5053, 0.8873, 0.7414], ["Cl", "2i", 0.3744, 0.5233, 0.2914]], "relaxed_in": "r²SCAN+rVV10", "before_relaxation": {"source": "a measured one from the Crystallography Open Database", "space_group": "P-1", "cell": {"a": 5.273, "b": 9.798, "c": 15.238, "alpha": 102.23, "beta": 95.73, "gamma": 92.33}, "sites": [["C", "2i", 0.0052, 0.2603, 0.49], ["C", "2i", 0.0168, 0.3247, 0.4086], ["C", "2i", 0.047, 0.7769, 0.6796], ["C", "2i", 0.1513, 0.1988, 0.8011], ["C", "2i", 0.1939, 0.6394, 0.9311], ["C", "2i", 0.2502, 0.2795, 0.7487], ["C", "2i", 0.2537, 0.8125, 0.5138], ["C", "2i", 0.2826, 0.2059, 0.8869], ["C", "2i", 0.2878, 0.864, 0.6828], ["C", "2i", 0.3182, 0.92, 0.5997], ["C", "2i", 0.3624, 0.1311, 0.1088], ["C", "2i", 0.3957, 0.6281, 0.1377], ["C", "2i", 0.407, 0.1827, 0.0272], ["C", "2i", 0.4162, 0.7225, 0.9909], ["C", "2i", 0.4744, 0.3636, 0.7789], ["C", "2i", 0.494, 0.708, 0.0815], ["H", "2i", 0.003, 0.1414, 0.7809], ["H", "2i", 0.0374, 0.3327, 0.5448], ["H", "2i", 0.0503, 0.6964, 0.9302], ["H", "2i", 0.0643, 0.7259, 0.7277], ["H", "2i", 0.0924, 0.1622, 0.3099], ["H", "2i", 0.0973, 0.0826, 0.9502], ["H", "2i", 0.1009, 0.6013, 0.5878], ["H", "2i", 0.1359, 0.1936, 0.491], ["H", "2i", 0.1496, 0.5586, 0.9541], ["H", "2i", 0.1667, 0.2784, 0.6918], ["H", "2i", 0.1874, 0.3669, 0.4105], ["H", "2i", 0.2089, 0.9971, 0.5991], ["H", "2i", 0.2399, 0.6099, 0.8709], ["H", "2i", 0.2465, 0.571, 0.1189], ["H", "2i", 0.2565, 0.8573, 0.4629], ["H", "2i", 0.299, 0.826, 0.835], ["H", "2i", 0.3819, 0.7438, 0.5089], ["H", "2i", 0.4934, 0.9563, 0.6025], ["O", "2i", 0.1519, 0.0786, 0.1162], ["N", "2i", 0.2262, 0.1409, 0.9535], ["N", "2i", 0.4415, 0.8511, 0.8257], ["N", "2i", 0.4695, 0.8963, 0.7465], ["Cl", "2i", 0.4109, 0.5341, 0.292]]}}, "measured": ["Measured at an unlisted temperature: a = 5.273 Å, b = 9.798 Å, c = 15.238 Å, α = 102.23°, β = 95.73° and γ = 92.33° (Akkurt et al., Acta crystallographica. Section E, Structure reports online, 2013; COD 2311160). The relaxed volume is 7.7% smaller. In the measured cell, the relaxed fractional coordinates put the farthest atom 0.64 Å from its measured place."], "notes_on_the_results": {"notes": ["DFT reaches this structure both by itself and after a learned potential has taken the relaxation's first steps. No distortion of lower symmetry was looked for, except any that an order of spins or orbitals brings, so the crystal may be unstable against one.", "The crystal's relaxation moved far from the starting structure.", "Its volume ends 8% smaller than in the measured structure from which it began. The calculation leaves out thermal and zero-point expansion.", "The strongest bonds, judged by their lengths, form separate C₁₆H₁₈ON₃Cl groups, and the shortest contact between those is H–O at 1.83 Å. Between atoms other than H it is O–N at 2.78 Å.", "No moments survive from a start with parallel spins.", "The band gap is direct, at the zone-boundary point k = (0.5, 0.5, −0.5). Here k is in the reciprocal axes of the conventional cell."]}, "run_times": {"relaxation_and_ground_state": ["The learned potential PET-MAD, first guess at the structure, which DFT may not use (78 atoms): 71 s on 4 vCPUs (AMD EPYC).", "r²SCAN+rVV10 single point, 2 runs (78 atoms, 16 k-points, spin-polarised): 17 to 37 s each on 16 vCPUs.", "r²SCAN+rVV10 relaxation, 5 runs (78 atoms): from 9 s (20 k-points, 2 steps) to 39 s (16 k-points, 14 steps) on 16 vCPUs, summing to 2.0 min.", "r²SCAN+rVV10 single point with band energies, 2 runs (78 atoms, 20 k-points): 15 s (bands at 25 k-points) and 31 s (bands at 81 k-points) on 16 vCPUs (AMD EPYC).", "Together these used 64 vCPU-minutes."]}}